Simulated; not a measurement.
{"formula": "BiOCl", "space_group": "P4/nmm", "property": "relaxed structure and ground state", "method": {"name": "r²SCAN", "program": "VASP 6.6.1", "in_general": "The crystal is relaxed with density functional theory in VASP, a plane-wave PAW code, using r²SCAN, a meta-GGA functional, with spin. DFT starts from a learned potential's guess (PET-MAD or PET-OMat) where that lies near the starting structure, and from the starting structure too where the guess goes far. A few collinear magnetic orders are tried wherever a moment survives, and the relaxation keeps the starting symmetry unless such an order lowers it. All this is at 0 K, for perfectly ordered crystals, without zero-point energy, spin–orbit coupling, a Hubbard U or long-range dispersion forces. VASP gives the energies, forces and stresses, and our own optimiser moves the atoms and the cell, with the stress corrected for the finite cutoff.", "caveats": ["Spin–orbit coupling, which is left out, may narrow this gap. In our tests on 266 insulators with bismuth, pooled over methods from PBE and r²SCAN to hybrids and G₀W₀, it took 0.45 eV off the gap in the median, and up to 1.7."]}, "structure": {"origin_choice": 2, "cell": {"a": 3.896, "c": 7.569}, "sites": [["Bi", "2c", 0.25, 0.25, 0.1661], ["O", "2a", 0.75, 0.25, 0], ["Cl", "2c", 0.25, 0.25, 0.655]], "relaxed_in": "r²SCAN", "starting_structure": "a measured one from the Crystallography Open Database", "before_relaxation": {"space_group": "P4/nmm", "origin_choice": 2, "cell": {"a": 3.886, "c": 7.349}, "sites": [["Bi", "2c", 0.25, 0.25, 0.171], ["O", "2a", 0.75, 0.25, 0], ["Cl", "2c", 0.25, 0.25, 0.6472]]}}, "values": {"volume_Å3_per_atom": 19.15, "density_g_per_cm3": 7.53, "formation_energy_eV_per_atom": -1.411, "cohesive_energy_eV_per_atom": 3.53, "band_gap_eV": 2.99, "least_direct_gap_eV": 3.43, "magnetic_order": "none"}, "measured": ["Measured at an unlisted temperature: a = 3.886 Å and c = 7.349 Å (Biswas et al., Crystal Growth & Design, 2013; COD 4509949). The relaxed volume is 3.5% larger. In the measured cell, the relaxed fractional coordinates put every atom within 0.06 Å of its measured place."], "notes_on_the_results": {"notes": ["Relaxed BiOCl: space group P4/nmm, 6 atoms in the primitive cell, 19.15 Å³ per atom, 7.53 g/cm³", "Neighbours: Bi has 4 O at 2.32 Å and 4 Cl at 3.07 Å. O has 4 Bi at 2.32 Å. Cl has 4 Bi at 3.07 Å. The shortest Bi–Bi distance is 3.73 Å.", "The strongest bonds, judged by their lengths, form layers, and the shortest contact between those is Cl–Cl at 3.62 Å.", "Formation energy: −1.411 eV per atom, from rhombohedral Bi (space group R-3m), O₂ molecules and Cl₂ molecules.", "Magnetism: no moments survive from a start with parallel spins.", "Band gap (r²SCAN): 2.99 eV, indirect, from a point near k = (0.42, 0, 0.5) to Z. The least direct gap is 3.43 eV, at Z. Spin–orbit coupling, which is left out, may narrow this gap. In our tests on 266 insulators with bismuth, pooled over methods from PBE and r²SCAN to hybrids and G₀W₀, it took 0.45 eV off the gap in the median, and up to 1.7. Here k is in the reciprocal axes of the conventional cell."]}, "run_times": {"this_calculation": ["VASP, r²SCAN single point (6 atoms, 75 k-points, spin-polarised, light settings): 85 s on 4 vCPUs (Intel Xeon).", "The learned potential PET-OMat, finite-difference Hessian to precondition DFT's relaxation, 2 runs (6 atoms): 9 to 10 s each on 4 vCPUs (AMD EPYC).", "VASP, r²SCAN relaxation, 2 runs (6 atoms): 1.9 min (75 k-points, 4 steps) and 6.1 min (192 k-points, 3 steps) on 4 vCPUs.", "VASP, r²SCAN single point with band energies (6 atoms, 72 k-points, bands at 134 k-points): 2.7 min on 4 vCPUs (Intel Xeon).", "Together these used 49 vCPU-minutes."]}}